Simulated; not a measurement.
{"fragment": "Ru(C2H5)(CO)", "formula": "RuC3H5O", "face": "Ru(10-15)", "about": "Part of a network of reactions for the thermal atomic layer deposition of Ru on itself. The slab was cut from the crystal at rev-vdW-DF2's lattice (a = 2.711, c = 4.276 Å), and is 7.2 Å thick, with its lowest 50% of atoms held. It has narrow (0001) terraces, between steps of both close-packed sorts. In rev-vdW-DF2's tests of this slab with Cl, CO and an adatom, a finer k-mesh than the energies' moved an energy of adsorption by up to 0.01 eV (0.6%), a wider cell (where the site was the same) by 0.01 eV (0.6%), and more held layers by 0.13 eV (7.0%), where the percentages are of those energies' mean size.", "method": "Plane-wave PAW DFT. rev-vdW-DF2 made the structures and vibrations, from starts that learned potentials proposed, and r²SCAN+rVV10, optB88-vdW and RPBE are single points on those structures. optB88-vdW is close kin to rev-vdW-DF2, so their agreement shows little, and RPBE has no dispersion, so it binds large fragments too weakly. A star marks what is adsorbed. Each fragment is alone in its cell on a clean face, where a film that grows is crowded and rough. Energies are electronic, with no zero-point energy unless they say so. The slab is Ru80, with its lowest 40 atoms held, in a cell of 1.35 nm² by 25 Å, with a dipole correction. Its k-mesh is 2×2 shifted for structures and 3×3 for energies, which are extrapolated from a Gaussian smearing of 0.2 eV. Each energy had a search for lower electronic states. rev-vdW-DF2's also tested for a magnet, and the other methods have spin only where it found one. Free molecules and solids were relaxed in rev-vdW-DF2 too, in cells and meshes of their own, and each method has one cutoff for them and the slab. Atoms count as bonded within 1.22 times the sum of their covalent radii plus 0.1 Å, and hollows of different stacking aren't told apart. Wavenumbers are with the slab held still, so by the reduced mass the stretch of a bond to one of its atoms is too low, by up to about half where that atom is much the lighter.", "search": "The learned potential PET-MAD relaxed 112 starts, which were made by docking it at random sites. It then tried 96 changes to the lowest. Another learned potential relaxed 144 more starts. DFT relaxed 5 of the proposed structures.", "known_errors": ["Against 9 binding energies of H, O and small molecules on Ru, Rh and Ir, derived from measurements, the mean absolute error was 0.33 eV (29% of the mean size) in rev-vdW-DF2, 0.49 (43%) in r²SCAN+rVV10, 0.33 (29%) in optB88-vdW and 0.29 (25%) in RPBE. In rev-vdW-DF2, all of them were too strong. RPBE's error is mostly that of NH₃ and two alkanes, which it binds too weakly or not at all. In rev-vdW-DF2, 7 differences between them of over 0.2 eV (0.61 on average) were 25% off, and 100% had the right sign. So rev-vdW-DF2 missed our pass mark (0.2 eV and 25%, with differences under 50% off and 85% right in sign). Trends between faces are barely tested. No measured case had a halogen, a precursor or a large ligand, or was on Mo or a compound.", "In all 26 whole reactions that were checked against tabulated enthalpies (of metal halides, carbonyls and RuO₄), all four methods put the way from the gaseous precursor to the film too far uphill, by a mean 1.6 to 1.9 eV a molecule (47% to 57% of the mean size). Their spread doesn't show this error, and how it's shared among the steps is unknown.", "A random 75 early fragments were searched again, about three times as hard and from another seed. In rev-vdW-DF2 that found a state over 0.1 eV lower (3% of a mean formation energy) in 6 of them, by at most 0.8 eV. The larger ones among them had had about 50 to 65 starts on PET-MAD, where later ones have 112."], "first_starts_that_became_something_else_on_PET-MAD": {"Ru(C2H5)* + CO*": 3, "Ru(CO)* + C2H5*": 1}, "formation_energy_eV": {"reaction": "Ru(solid) + 3 CH4(g) + H2O(g) → Ru(C2H5)(CO)* + 4.5 H2(g)", "rev-vdW-DF2": 1.66, "r²SCAN+rVV10": 1.72, "optB88-vdW": 1.65, "RPBE": 2.84, "range": "1.19 eV, 60% of their mean size (0.07 eV without RPBE)", "signs": "agree"}, "in_rev-vdW-DF2": {"bonded": "Ru to 5 Ru; C to 2 Ru; H to 1 Ru (×2); C to 1 Ru", "bonds_to_the_slab_Å": {"Ru1–Ru(s)": [2.52, 2.52, 2.6, 2.6, 2.66], "C2–Ru(s)": [2.34, 2.35], "H3–Ru(s)": [1.98], "H4–Ru(s)": [1.98], "C9–Ru(s)": [1.95]}, "own_bonds_Å": {"Ru1–C2": 2.15, "C2–H3": 1.16, "C2–H4": 1.16, "C2–C5": 1.54, "Ru1–C9": 2.15, "C9–O10": 1.19}, "bader_charge_e": -0.46, "bader_charges_e": {"Ru1": 0.24, "C2": -0.33, "C5": 0.03, "C9": 0.67, "O10": -1.1}, "work_function_eV": {"clean": 4.87, "with_it": 4.59}, "d_band_centre_of_the_bonded_atoms_when_clean_eV": -1.45, "largest_move_of_a_slab_atom_Å": 0.16, "wavenumbers_cm-1": "45 74 101 146 146 167 193 194 214 258 295 378 395 400 613 930 955 963 1177 1263 1319 1352 1422 1439 1763 2355 2367 2919 2984 3014", "poses_and_their_eV_above_it_on_the_structures_mesh": [["Ru to 5 Ru; C to 2 Ru; H to 1 Ru (×2); C to 1 Ru", 0.0], ["Ru to 5 Ru; C to 1 Ru (×2)", 0.04], ["Ru to 5 Ru; C to 1 Ru (×2); H to 1 Ru", 0.05], ["Ru to 5 Ru; H to 1 Ru; C to 1 Ru", 0.31]], "structure_Å": "Ru1 0.00 0.00 0.60; C2 1.80 0.20 1.77; H3 2.63 -0.61 1.75; H4 2.43 1.16 1.75; C5 1.17 0.13 3.17; H6 1.94 0.22 3.95; H7 0.65 -0.83 3.33; H8 0.44 0.94 3.32; C9 -2.02 -0.22 1.32; O10 -2.30 -0.25 2.47; Ru(s) -0.28 1.39 -1.48; Ru(s) 0.02 -1.42 -1.48; Ru(s) -2.36 -0.26 -0.60; Ru(s) 1.94 1.58 -0.12; Ru(s) 2.23 -1.13 -0.12"}, "run_times": ["a search for a fragment's poses with the learned potential PET-MAD (90 atoms): 678 s on 16 vCPUs (AMD EPYC).", "relaxations with a learned potential, and not DFT (90 atoms): 50 s on one shared H100.", "rev-vdW-DF2 relaxation of a slab, 6 runs (80 to 90 atoms): 45 to 1,048 s each on 16 vCPUs (AMD EPYC, Intel Xeon).", "rev-vdW-DF2 single point on a slab, with a search for lower electronic states, 4 runs (80 to 90 atoms): 31 to 520 s each on 16 vCPUs (AMD EPYC).", "r²SCAN+rVV10 single point on a slab, with a search for lower electronic states, 2 runs (80 to 90 atoms): 170 to 261 s each on 16 vCPUs (AMD EPYC).", "optB88-vdW single point on a slab, with a search for lower electronic states, 2 runs (80 to 90 atoms): 45 to 105 s each on 16 vCPUs (AMD EPYC).", "RPBE single point on a slab, with a search for lower electronic states, 2 runs (80 to 90 atoms): 39 to 56 s each on 16 vCPUs (AMD EPYC).", "rev-vdW-DF2 force constants of an adsorbate by finite differences in the DFT code, 2 runs (90 atoms): 665 to 1,782 s each on 16 vCPUs (AMD EPYC, Intel Xeon)."]}